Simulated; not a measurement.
{"formula": "NH3BH3", "space_group": "Cmc2_1", "property": "Bader charges", "method": {"name": "r²SCAN+rVV10, with Bader's analysis of the density", "program": "our DFT code", "known_error": "In our tests on over 100 crystals, our DFT code's and VASP's mean charges of an element differed by 0.01 e in the median, and by about 0.3 e at most, in perchlorates, where our DFT code's match a calculation with all the electrons."}, "notes": ["Sites are numbered by element in the order of the structure's list, and are given only where an element's atoms differ by 0.05 e or more.", "A Bader charge is not an oxidation state: in a salt it's usually smaller, and in an alloy it also counts how the atoms share the space.", "Our own script averages the atoms' charges, and gives any maximum of the density on a bond between two like atoms of a non-metal or metalloid to those atoms.", "The remaining notes are on the crystal's structure and ground state.", "In a crystal of molecules, the gap in r²SCAN+rVV10 was typically 35 to 45% narrower than by G₀W₀ in our tests."], "structure": {"cell": {"a": 5.98, "b": 6.585, "c": 6.027}, "sites": [["N", "4a", 0, 0.2166, 0], ["H", "4a", 0, 0.2391, 0.3801], ["H", "4a", 0, 0.3065, 0.8618], ["H", "8b", 0.1378, 0.1259, 0.9887], ["H", "8b", 0.1671, 0.4569, 0.2154], ["B", "4a", 0, 0.3506, 0.2189]], "relaxed_in": "r²SCAN+rVV10", "starting_structure": "a calculated one from the Materials Project"}, "values": {"mean_charges_e": {"N": -1.31, "H": -0.1, "B": 1.93}, "charges_of_unlike_sites_e": {"H1": -0.65, "H2": 0.45, "H3": 0.44, "H4": -0.65}, "mean_basin_volumes_Å3": {"N": 14.3, "H": 7.0, "B": 3.0}}, "ground_state": {"method": "r²SCAN+rVV10", "program": "our DFT code", "energy_above_hull_meV_per_atom": 47, "magnetic_order": "none"}, "notes_on_the_results": {"notes": ["The remaining notes are on the crystal's structure and ground state.", "The crystal's relaxation began in space group P2_1 with 16 atoms in the primitive cell, and ended within 0.03 Å of the higher symmetry of space group Cmc2_1."]}, "run_times": {"this_property": ["Our DFT code, r²SCAN+rVV10 single point with Bader charges (16 atoms, 294 k-points): 10 s on 16 vCPUs (Intel Xeon)."]}}